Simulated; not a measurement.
{"formula": "Se", "space_group": "P3_121", "property": "quasiparticle band gap", "method": {"name": "G₀W₀ from r²SCAN, without phonons or spin–orbit coupling, but for the values that name the coupling", "program": "dft", "known_error": "In our tests on 44 semiconductors without heavy atoms, none an oxide, G₀W₀ from r²SCAN missed the measured band gap by 0.15 eV on average, and was more often too wide."}, "notes": ["For the gap with spin–orbit coupling, each band edge is moved as the coupling moves it in r²SCAN.", "The DFT code gives the quasiparticle levels, and our own scripts extrapolate them in plane waves and k-points and interpolate them onto a denser mesh of k-points.", "Coordinates of k are in the reciprocal axes of the conventional cell."], "structure": {"cell": {"a": 4.299, "c": 5.036}, "sites": [["Se", "3a", 0.2282, 0, "1/3"]], "relaxed_in": "r²SCAN+rVV10", "starting_structure": "a measured one from the Crystallography Open Database"}, "values": {"band_gap_eV": 1.66, "gap_type": "indirect", "valence_top_at": "L", "conduction_bottom_at": "H", "least_direct_gap_eV": 1.81, "least_direct_gap_at": "near k = (0.35, 0.3, 0.5)", "numerical_error_eV": 0.07, "quasiparticle_weight_at_valence_top": 0.75, "quasiparticle_weight_at_conduction_bottom": 0.75, "gap_between_the_same_states_in_r²SCAN_eV": 1.09, "gap_between_the_same_states_with_bare_exchange_eV": 6.3, "band_gap_with_spin_orbit_eV": 1.63, "valence_top_with_spin_orbit_at": "near k = (0.15, 0.42, 0.48)", "least_direct_gap_with_spin_orbit_eV": 1.72}, "measured": ["Measured: band gap 1.8 eV (0 K).", "Measured: band gap 1.79 eV (hexagonal (grey, metallic), 300 K).", "Measured: band gap 1.8 eV (298 K).", "Measured: smallest direct gap 1.95 eV (at an unstated temperature)."], "ground_state": {"method": "r²SCAN+rVV10", "program": "dft", "energy_above_hull_meV_per_atom": 0, "band_gap_eV": 1.07, "magnetic_order": "none"}, "notes_on_the_results": {"notes": ["G₀W₀ starts from r²SCAN without rVV10, whose gap on this structure is 1.08 eV.", "On 144 k-points, with the screening and the empty bands cut off at 100 eV, G₀W₀'s gap is an unconverged 1.64 eV. Extrapolating the mesh, from 72 and 144 points, changes that by 0.00 eV. Extrapolating the basis, by runs with harder PAW files and cutoffs of up to 400 eV on a coarser mesh, and by a remainder that is fitted to higher cutoffs in small cells, changes it by +0.02 eV. The numerical error is about ±0.07 eV, mostly from the basis."]}, "run_times": {"this_property": ["G₀W₀@r²SCAN quasiparticle energies with their ground state, 6 runs (3 atoms): from 5 s (9 k-points, 207 bands, 100 eV screening cutoff) to 55 s (9 k-points, 1,488 bands, 400 eV screening cutoff) on 4 vCPUs (AMD EPYC), summing to 2.0 min.", "r²SCAN+rVV10 single point with band energies, 2 runs (3 atoms, 135 k-points): 5 s (bands at 2 k-points) and 6 s (bands at 23 k-points) on 4 vCPUs (AMD EPYC).", "r²SCAN single point, 2 runs (3 atoms): 6 s (135 k-points) and 7 s (486 k-points) on 4 vCPUs (AMD EPYC).", "r²SCAN single point with band energies, 6 runs (3 atoms, 135 k-points): from 5 s (bands at 32 k-points) to 8 s (bands at 106 k-points) on 4 vCPUs (AMD EPYC), summing to 38 s.", "r²SCAN+SOC single point with band energies (3 atoms, 135 k-points, with a search for the band edges over many further k-points): 10 s on 4 vCPUs (AMD EPYC).", "Together these used 13 vCPU-minutes."]}}